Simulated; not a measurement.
{"formula": "CaNiCrO(PO4)2", "space_group": "Pnma", "property": "refractive index and optical absorption", "method": {"name": "r²SCAN+U by independent particles, moved to HSE06's gap, without excitons, local fields, phonons or spin–orbit coupling", "program": "dft", "known_error": "We have no test on magnets, and in our tests on 54 other crystals with direct gaps over 1.2 eV, it missed the refractive index measured below the gap by 3% on average."}, "notes": ["The onsets share the error of HSE06's gap. In our tests on 44 magnetic insulators of 3d metals, HSE06 missed the measured gap, mostly an edge of absorption, by 0.7 eV on average, and was usually too wide.", "The remaining notes are on the crystal's structure and ground state.", "In our tests on oxides, the gap in r²SCAN with a U missed measured ones by 0.5 eV on average, and was about as often too wide as too narrow.", "r²SCAN+U can choose the wrong magnetic order, or give one to a crystal that really has none."], "caution": "Some of these results are doubtful; see the notes after them.", "structure": {"cell": {"a": 13.992, "b": 6.394, "c": 7.418}, "sites": [["Ca", "4c", 0.2203, 0.25, 0.1281], ["Ni", "4a", 0, 0, 0], ["Cr", "4c", 0.115, 0.25, 0.6565], ["P", "4c", 0.3043, 0.25, 0.6039], ["P", "4c", 0.44, 0.25, 0.1509], ["O", "4c", 0.0139, 0.25, 0.4983], ["O", "4c", 0.0537, 0.25, 0.8538], ["O", "4c", 0.2252, 0.25, 0.4569], ["O", "4c", 0.2407, 0.25, 0.7781], ["O", "4c", 0.4928, 0.25, 0.3311], ["O", "8d", 0.1282, 0.561, 0.6383], ["O", "8d", 0.135, 0.5525, 0.0976]], "relaxed_in": "r²SCAN+U (U = 2.4 eV on Ni and 1 eV on Cr)", "starting_structure": "a calculated one from the Materials Project"}, "values": {"refractive_index_at_long_wavelengths": 1.82, "electronic_permittivity": 3.3, "refractive_index_at_589_nm": 1.87, "refractive_index_at_589_nm_by_polarisation": {"along a": 1.86, "along b": 1.78, "along c": 1.96}, "birefringence_at_long_wavelengths": 0.127, "birefringence_at_589_nm": 0.184, "abbe_number": null, "onset_of_direct_absorption_at_1_per_μm_eV": 3.06, "onset_above_band_gap_eV": 0.38, "onset_of_direct_absorption_at_10_per_μm_eV": 3.34, "direct_absorption_at_589_nm_per_μm": 0, "efficiency_of_an_ideal_solar_cell_0.5_μm_thick_by_direct_absorption_percent": 4.6}, "ground_state": {"method": "r²SCAN+U", "program": "dft", "energy_above_hull_meV_per_atom": 6, "magnetic_order": "ferrimagnetic"}, "notes_on_the_results": {"notes": ["Every transition is moved up by 1.59 eV, which makes the least direct gap 2.69 eV, as in HSE06. That is also its band gap.", "The transition across r²SCAN+U's least direct gap, at Γ, is forbidden or nearly so: its Kane energy 2|p|²/m is under 0.01 eV. No transition at that point up to 3.0 eV higher has a mean Kane energy of 1 eV.", "Direct absorption that is under 1 per μm, but can still matter in a thick piece, begins at the least direct gap of 2.69 eV.", "Some polarisation reaches 1 per μm at 2.94 eV, and at 3.49 eV all of them do, a spread of 0.55 eV. By axis, it is first reached at 3.14 eV along a, 3.49 eV along b and 2.94 eV along c. In between, the strongest absorption falls back to 1.4 per μm, at 3.24 eV.", "Up to 10 eV, the mean ε₂, smoothed by 0.1 eV, has peaks of 1.3 at 3.5 eV, 2.6 at 6.2 eV, 2.3 at 6.7 eV and 2.3 at 7.4 eV.", "The mean index rises by 0.0517 from 656 to 486 nm, for an Abbe number of 16.8, which doesn't count, since the crystal absorbs at or near those wavelengths.", "Sunlight (AM1.5G) offers 4.1 mA/cm² above the band gap of 2.69 eV, of which a film 500 nm thick on a mirror, with no reflection at its front, absorbs 2.1. With only the radiative loss of a perfect absorber with that gap, a film's efficiency would be 4.6%. That is as uncertain as the absorption near the edge.", "The shift exceeds the gap that it corrects, so the strength of the absorption near the edge is uncertain. Where that absorption is strong, the index is uncertain too, even at long wavelengths. In a magnet one shift for all transitions is crude, and those within an ion's own shell, which colour many such crystals, are missing."]}, "run_times": {"this_property": ["HSE06 single point with band energies (56 atoms, 18 k-points, bands at 6 k-points, spin-polarised): 1.8 min on 32 vCPUs (AMD EPYC).", "r²SCAN+U single point with independent-particle optics (56 atoms, 64 k-points, 422 bands, k·p interpolation between the k-points, spin-polarised): 4.1 min on 16 vCPUs (AMD EPYC).", "r²SCAN+U single point with independent-particle optics (56 atoms, 64 k-points, 1 k-point for the optics, 129 empty bands, spin-polarised): 3.7 min on 16 vCPUs (AMD EPYC).", "Together these used 3.1 vCPU-hours."]}}